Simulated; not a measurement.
{"formula": "ZnGa2SiAs4", "space_group": "I-42m", "property": "point defect", "of": {"defect": "interstitial H"}, "method": {"name": "r²SCAN supercell at one k-point, searched from several starting structures in PBEsol, corrected for its size, and set against HSE06's band edges", "program": "VASP 6.6.1, with our DFT code for the band edges and the permittivity, and pydefect 0.10.1 for the correction", "known_error": "Hydrogen's levels were 0.07 eV from measured ones on average in eight semiconductors; formation energies were 0.5 eV off for Schottky and Frenkel pairs, nearly all in halides, and a like calculation of neutral oxygen vacancies was 0.8 eV off."}, "notes": ["Charges from +1 to −1 were calculated, in a supercell of 48 atoms whose images lie 10.5 Å apart. There, at one mean-value k-point, away from Γ, VASP relaxed ten defect structures with PBEsol, and then, with r²SCAN, the best at each charge that the defect held. A relaxation stops, often at its first step in the second functional, once it is predicted to gain under 4 meV more in the first or 8 meV in the second, and that gain is counted. One that runs out of steps may have up to 50 meV left. The size correction (after Kumagai and Oba) uses a static permittivity of 13.1.", "H₂ is taken as no richer than at 1000 K and 1 bar, and all else is at 0 K.", "Only its likeliest places were calculated, so a lower one may have been missed. Only the nearest neighbours are listed, so longer bonds may be left out.", "The remaining notes are on the crystal's structure and ground state.", "The gap in r²SCAN is typically 20 to 30% too narrow, by our tests."], "values": {"host_band_gap_eV": 1.68, "stable_charges": [1, -1], "transition_levels": [{"charges": "+1/-1", "above_valence_band_eV": 0.75, "below_conduction_band_eV": 0.93}], "formation_energy_with_fermi_level_at_valence_band_top_eV": {"+1": 1.18, "-1": 2.68}, "formation_energy_with_fermi_level_in_mid_gap_eV": 1.84, "growth_for_these_energies": {"favours_the_defect": "most", "chemical_potentials_from_elements_at_0_K_eV": {"H": -0.71}, "in_equilibrium_with": ["H₂ gas at 1000 K and 1 bar"]}}, "structure": {"cell": {"a": 5.637, "c": 11.126}, "sites": [["Zn", "2a", 0, 0, 0], ["Ga", "4d", 0, 0.5, 0.25], ["Si", "2b", 0, 0, 0.5], ["As", "8i", 0.2435, 0.2435, 0.3781]], "relaxed_in": "r²SCAN", "starting_structure": "a calculated one from the Alexandria database"}, "ground_state": {"method": "r²SCAN", "program": "our DFT code", "energy_above_hull_meV_per_atom": 1, "magnetic_order": "none"}, "notes_on_the_results": {"notes": ["Aligned by the mean electrostatic potential, HSE06's valence-band top lies 0.19 eV below r²SCAN's, and its conduction-band bottom 0.22 eV above r²SCAN's, whose gap is 1.27 eV with the supercell's settings. Unless it is said below, a deep level stays put while those edges move, so its depth changes by that edge's shift.", "The level (+1/−1) takes more than one electron at once (negative U), and there the charge 0 lies 0.73 eV higher by a hydrogen-like estimate.", "At a charge of +1, it has 1 As at 1.54 Å and 1 Zn at 1.86 Å. At a charge of −1, it has 1 Si at 1.51 Å."]}, "run_times": {"this_property": ["Our DFT code, r²SCAN single point (8 atoms, 75 k-points): 11 s on 4 vCPUs (AMD EPYC).", "Our DFT code, HSE06 single point with band energies (8 atoms, 5×5×5 k-mesh, bands at 3 k-points): 82 s on 16 vCPUs (AMD EPYC).", "Our DFT code, r²SCAN single point with band energies (8 atoms, 5×5×5 k-mesh, bands at 4 k-points): 11 s on 4 vCPUs (AMD EPYC).", "Our DFT code, r²SCAN DFPT Γ-point phonons, permittivity and Born charges with their ground state (8 atoms, 147 k-points, 8×8×8 k-mesh for the density and further k-points of its own for the field's response): 42 s on 16 vCPUs (AMD EPYC).", "pydefect, finite-size charge corrections, 10 runs: 2 to 11 s each on 4 vCPUs (AMD EPYC), summing to 33 s.", "Its runs, timed or not, include those on the perfect crystal, and any on an element, but not those behind its hull of competing phases."]}}